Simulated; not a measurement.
{"formula": "Tl3InO6", "space_group": "R-3", "property": "orbital make-up of the electronic states", "method": {"name": "r²SCAN, with Löwdin's projections of the states", "program": "our DFT code", "known_error": "In our tests on 61 crystals, our DFT code and VASP agreed within 0.05 eV on a centre and 1 point on a share nine times in ten, but another choice of orbitals often changes a share by 10 to 60% of itself, and typically moves a centre by 0.1 eV, or by 0.3 for an early metal's d and 0.7 for a metal's p."}, "notes": ["Our DFT code projects the states on free atoms' orbitals, made orthogonal by Löwdin's method, and our own script averages over energy, so counts and shares are approximate.", "A shell's centre is the mean energy of the middle 80% of its filled states, over all its element's atoms, and its marks are the means around their 10% and 90% points. Its count includes its share of the bonds, so a formally empty shell has one too.", "What a shell has below the lowest energy that is counted, as in the 2s bands of N, O and F, is left out, so its count can be short.", "Energies are from the valence-band top, and states are counted down to −12 eV, or −17 for Tl 6s and In 5s. A shell may have gaps between its marks, so its centre is a mean and needn't be a level. Weight in a distant band can pull a mark far out, and the centre too.", "The shares of the highest filled and the lowest empty state are means over any states that are degenerate with them. Those within 0.3 eV can differ, since a flatter band nearby can outweigh that state.", "The rest of the states lies in shells that aren't named, such as most elements' outer s, or in no orbital, as between the atoms.", "These states are calculated without spin–orbit coupling, which would split In 5p and Tl 6p.", "The remaining notes are on the crystal's structure and ground state.", "The gap of an oxide of Zn, Cd, In or tetravalent Sn in r²SCAN is often half the real one."], "caution": "Some of these results are doubtful; see the notes after them.", "structure": {"cell": {"a": 9.406, "c": 11.318}, "sites": [["Tl", "18f", 0.0405, 0.2661, 0.2114], ["In", "3a", 0, 0, 0], ["In", "3b", 0, 0, 0.5], ["O", "18f", 0.0259, 0.1864, 0.8768], ["O", "18f", 0.0254, 0.2114, 0.4037]], "relaxed_in": "r²SCAN", "starting_structure": "a calculated one from the Alexandria database"}, "values": {"filled_shells": {"Tl 6s": {"electrons_per_atom": 0.8, "centre_eV": -4.92, "lower_mark_eV": -5.6, "upper_mark_eV": -3.3}, "Tl 6p": {"electrons_per_atom": 0.7, "centre_eV": -2.44, "lower_mark_eV": -4.7, "upper_mark_eV": -1.1}, "In 5s": {"electrons_per_atom": 0.5, "centre_eV": -4.32, "lower_mark_eV": -5.9, "upper_mark_eV": -2.7}, "In 5p": {"electrons_per_atom": 0.7, "centre_eV": -2.71, "lower_mark_eV": -6.4, "upper_mark_eV": -1.1}, "O 2p": {"electrons_per_atom": 4.9, "centre_eV": -1.82, "lower_mark_eV": -5.1, "upper_mark_eV": -0.2}}, "shares_within_0.3_eV_of_the_valence_band_top_percent": {"O 2p": 93, "the rest": 6}, "shares_within_0.3_eV_of_the_conduction_band_bottom_percent": {"O 2p": 39, "Tl 6s": 34, "In 5s": 8, "Tl 6p": 2, "the rest": 17}, "shares_of_the_highest_filled_state_percent": {"O 2p": 93, "the rest": 7}, "shares_of_the_lowest_empty_state_percent": {"O 2p": 46, "Tl 6s": 31, "In 5s": 7, "the rest": 16}}, "ground_state": {"method": "r²SCAN", "program": "our DFT code", "energy_above_hull_meV_per_atom": 19, "magnetic_order": "none"}, "notes_on_the_results": {"notes": ["At the conduction-band bottom the band is so light that few k-points lie near it, so the shares within 0.3 eV of it may be off by 10 points."]}, "run_times": {"this_property": ["Our DFT code, r²SCAN single point with density of states (20 atoms, 6×6×6 k-mesh, 9×9×9 k-mesh for the density of states): 30 s on 16 vCPUs (Intel Xeon)."]}}